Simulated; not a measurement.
{"property": "formation energy and charge levels of a defect in a 2D semiconductor or insulator", "host": "monolayer SnS₂ (1T)", "formula": "SnS2", "defect": "Cd on a site of Sn beside a vacancy on a site of S", "symbol": "Cd_Sn–v_S", "series": ["Atoms on a site of Sn, beside a vacancy on a site of S, in monolayer SnS₂, with what is put in changing", "Monolayers with Cd on the site of a cation beside a vacancy on the site of an anion, with the host changing"], "method": "Plane-wave PAW DFT in our DFT code, on a free-standing monolayer that repeats only in its plane, with no symmetry and no vibrations. r²SCAN+rVV10 made 83 rough relaxations in a cell of 36 sites at one k-point, from different sites, remade bonds, random moves and net spins, and from the lowest neutral shapes among 120 relaxations in a learned potential. The search had no starts from the learned potential PET-MAD. In 3,051 other cases its starts gave a neutral form over 0.1 eV (4% of a typical gap) below the other first starts' in 1.0%, and such a form of another defect in 2.4%. That test covered only neutral states. r²SCAN+rVV10 relaxed the lowest few at each charge in the main cell of 108 sites at Γ, and HSE06, which has no dispersion here, relaxed the lowest few of those, and each charge's shape at the next. r²SCAN+rVV10 also tried HSE06's lowest. rev-vdW-DF2 relaxed only r²SCAN+rVV10's lowest, or failing that HSE06's. Each of these three functionals has its own lattice, which is held. Forces were brought under 0.025 eV/Å. The charges from −2 to +2 were tried. The screened hybrid is a single point on HSE06's structure. It is r²SCAN with a share of exact exchange that follows the sheet's calculated screening, from 13% at short range to 100% at long range. Spin–orbit coupling is only in the values that name it, which are single points with any moment along the normal. Each listed charge's lowest state in the main cell was tested by our DFT code's search for lower electronic states. A charged cell is corrected to a lone defect by our own form of the dielectric-slab correction (after Komsa and others, Phys. Rev. X 4, 031044), with r²SCAN+rVV10's static polarisabilities and the far atoms' potentials.", "lab_check_and_known_error": "This kind missed its lab check for levels, sites and ionisation energies, and passed it for the type of doping. The levels were measured by tunnelling in Mo and W dichalcogenides on substrates, while these sheets are free, and are themselves uncertain by 0.1 to 0.35 eV. With spin–orbit shifts added, HSE06's one-electron levels missed 21 measured depths by 0.30 eV on average (14% of the gap, against a mark of 10%), mostly by being shallower, and ordered 87% of clearly different pairs rightly. Its charge transition levels missed 12 by 0.29 eV (15%), the screened hybrid's by 0.27 (14%), and both ordered only 55% rightly. HSE06 had the measured type of doping in 24 of 26 cases, and the site, shape or spin in 10 of 14, some of them measured on thicker crystals, and two hosts' ionisation energies missed by 3% on average. Before doubtful measurements were set aside those were 25 of 29, 10 of 15 and, for three hosts, 6%. No formation energy was checked against a measurement. In r²SCAN+rVV10, and mostly in Mo and W dichalcogenides, a cell about twice as large moved formation energies and levels by 0.02 eV on average (under 1% of the mean energy or gap), though a shallow carrier's can move by 0.2. In that functional VASP repeated 49 formation energies to 0.02 eV on average (0.7% of their mean size), and 99 levels to under 0.01 eV (0.3% of the gap). In 59 cases from across this kind, a search with three times the starts found an HSE06 state that was over 0.1 eV lower (4% of a typical gap) at 10 of 195 charges, by up to 0.85 eV, though at none in a Mo or W dichalcogenide.", "definitions": "A defect counts as named while its guests stay near their sites and no other atom leaves its own by most of a bond. Other defects of the same atoms, such as swaps, weren't searched in full. Charge transition levels are thermodynamic, between the lowest shapes and spins found at each charge, and include the weakly screened energy of charging a sheet in vacuum. Of the band gaps, only the screened hybrid's and G₀W₀'s have that energy too, so a level just beyond another method's edge (a negative depth) can be inside a free sheet's gap. The screened hybrid's depths can be a few tenths of an eV too large, as its gap is mostly wider than G₀W₀'s and lacks spin–orbit coupling. A substrate or a dielectric would narrow the gap, and make donors and acceptors shallower. A carrier spreads over the cell if its mean weight on the outer half of the atoms is over 60% of that on all. A charge that is only such a carrier isn't counted, and a method that doesn't hold a charge has no value for its levels. A defect that is positive at mid-gap acts as a donor, and one that is negative as an acceptor, while a neutral one may still be a deep trap. There two charges are given where a level lies within 0.1 eV, and a neutral defect's spread carrier counts as given up. The screening length is 2π times the in-plane polarisability. One-electron levels are Kohn–Sham eigenvalues above that method's valence band, aligned by the far atoms with no charge correction. They're among the ten bands on either side of the last filled one, less those that spread over the cell. Without spin or spin–orbit coupling each holds two electrons. HSE06's solid reservoirs have r²SCAN+rVV10's cells, which are scaled to its own minimum unless they hold layers, chains or molecules. In a limit that is rich in one of the host's elements, the monolayer sets the other's, and no further compound is considered. A method in which the monolayer is unstable against its elements has no such limits. Heights count from the bent sheet, and nearest atoms are in Å from the defect's middle, with z along the normal. Moments are Hirshfeld's. A small v is a vacancy.", "notes": ["Cd_Sn–v_S(+2) bends or strains the whole cell, so its energy depends on the cell's size.", "In the screened hybrid the charge -2 is stable over less than 0.15 eV, which is within the method's error."], "host_values": {"lattice_constants_Å": {"HSE06": [3.66], "r²SCAN+rVV10": [3.655], "rev-vdW-DF2": [3.683]}, "bonds_in_HSE06_Å": {"Sn–S": [2.56]}, "band_gap_eV": {"HSE06": 2.52, "screened hybrid": 3.58, "r²SCAN+rVV10": 1.95, "rev-vdW-DF2": 1.48, "r²SCAN+rVV10 with spin–orbit coupling": 1.96, "G₀W₀ from r²SCAN, on HSE06's structure": 3.38}, "valence_band_from_the_vacuum_eV": {"HSE06": -7.44, "screened hybrid": -8.03, "r²SCAN+rVV10": -7.11, "rev-vdW-DF2": -6.95, "r²SCAN+rVV10 with spin–orbit coupling": -7.11}, "static_screening_length_in_r²SCAN+rVV10_Å": 46.2, "carriers_trapped_by_the_perfect_sheet": {"about": "In the same cells and methods, the sheet with no defect was searched for a pair of holes or of electrons that traps itself, from joined atoms and broken bonds, and in HSE06 for a single carrier, from a few distortions. A positive depth means that they are lower trapped than in the band, and a negative one that the state is metastable. No barrier to trapping was calculated, and none of this was checked against a measurement.", "states": [{"carriers": "two holes", "structure_in_HSE06": "Of the host's atoms, these have drawn together: S–S from 3.66 to 2.11 Å. Of the host's atoms, these have drawn apart: S–Sn from 2.56 to 3.73 Å and S–Sn from 2.56 to 3.74 Å. The sheet bends by 0.2 Å across the cell.", "transition": "(+2/0)", "above_the_valence_band_eV": {"HSE06": 0.08, "screened hybrid": 0.51, "r²SCAN+rVV10": -0.37}}]}, "formation_energy_eV_per_formula_unit": {"HSE06": -1.36, "r²SCAN+rVV10": -1.38, "rev-vdW-DF2": -1.11}}, "formation_energy_when_neutral_eV": {"from hcp Cd, α-Sn and α-S": {"HSE06": 1.37, "r²SCAN+rVV10": 1.69, "rev-vdW-DF2": 1.47}, "on the two limits": "They are lower bounds, since a guest's own compounds with the host's elements may form first, which can raise them by several eV.", "Sn-rich, with Cd from hcp Cd": {"HSE06": 0.69, "r²SCAN+rVV10": 1.0, "rev-vdW-DF2": 0.91}, "S-rich, with Cd from hcp Cd": {"HSE06": 0.01, "r²SCAN+rVV10": 0.31, "rev-vdW-DF2": 0.36}}, "energy_to_part_it_into_its_two_neutral_defects_eV": {"HSE06": 2.29, "r²SCAN+rVV10": 2.44, "rev-vdW-DF2": 1.88}, "charge_with_the_Fermi_level_at_mid_gap": {"HSE06": "0", "screened hybrid": "0", "r²SCAN+rVV10": "0", "rev-vdW-DF2": "0"}, "charges_stable_within_the_gap": {"HSE06": [2, 0], "screened hybrid": [2, 0, -1, -2]}, "charge_transition_levels": [{"transition": "(+2/+1)", "from_the_vacuum_eV": {"HSE06": -6.89, "screened hybrid": -7.16, "r²SCAN+rVV10": -7.35, "rev-vdW-DF2": -7.21, "r²SCAN+rVV10 with spin–orbit coupling": -7.35}, "above_the_valence_band_eV": {"HSE06": 0.56, "screened hybrid": 0.86, "r²SCAN+rVV10": -0.24, "rev-vdW-DF2": -0.27, "r²SCAN+rVV10 with spin–orbit coupling": -0.24}, "below_the_conduction_band_eV": {"HSE06": 1.97, "screened hybrid": 2.72, "r²SCAN+rVV10": 2.19, "rev-vdW-DF2": 1.75, "r²SCAN+rVV10 with spin–orbit coupling": 2.19}, "notes_on_the_results": {"caution": ["In HSE06 the charge +1 is never the lowest (negative U)."]}}, {"transition": "(+1/0)", "from_the_vacuum_eV": {"HSE06": -7.15, "screened hybrid": -7.2, "r²SCAN+rVV10": -6.96, "rev-vdW-DF2": -6.87, "r²SCAN+rVV10 with spin–orbit coupling": -6.95}, "above_the_valence_band_eV": {"HSE06": 0.3, "screened hybrid": 0.83, "r²SCAN+rVV10": 0.16, "rev-vdW-DF2": 0.08, "r²SCAN+rVV10 with spin–orbit coupling": 0.16}, "below_the_conduction_band_eV": {"HSE06": 2.23, "screened hybrid": 2.76, "r²SCAN+rVV10": 1.8, "rev-vdW-DF2": 1.41, "r²SCAN+rVV10 with spin–orbit coupling": 1.8}, "notes_on_the_results": {"caution": ["In HSE06 the charge +1 is never the lowest (negative U)."]}}, {"transition": "(0/-1)", "from_the_vacuum_eV": {"HSE06": -4.86, "screened hybrid": -4.96, "r²SCAN+rVV10": -4.97, "r²SCAN+rVV10 with spin–orbit coupling": -4.96}, "above_the_valence_band_eV": {"HSE06": 2.59, "screened hybrid": 3.06, "r²SCAN+rVV10": 2.15, "r²SCAN+rVV10 with spin–orbit coupling": 2.15}, "below_the_conduction_band_eV": {"HSE06": -0.06, "screened hybrid": 0.52, "r²SCAN+rVV10": -0.19, "r²SCAN+rVV10 with spin–orbit coupling": -0.19}}, {"transition": "(-1/-2)", "from_the_vacuum_eV": {"HSE06": -4.55, "screened hybrid": -4.57, "r²SCAN+rVV10": -4.53, "r²SCAN+rVV10 with spin–orbit coupling": -4.53}, "above_the_valence_band_eV": {"HSE06": 2.89, "screened hybrid": 3.46, "r²SCAN+rVV10": 2.58, "r²SCAN+rVV10 with spin–orbit coupling": 2.58}, "below_the_conduction_band_eV": {"HSE06": -0.37, "screened hybrid": 0.13, "r²SCAN+rVV10": -0.63, "r²SCAN+rVV10 with spin–orbit coupling": -0.63}}, {"transition": "(+2/0)", "from_the_vacuum_eV": {"HSE06": -7.02, "screened hybrid": -7.18, "r²SCAN+rVV10": -7.15, "rev-vdW-DF2": -7.04, "r²SCAN+rVV10 with spin–orbit coupling": -7.15}, "above_the_valence_band_eV": {"HSE06": 0.43, "screened hybrid": 0.84, "r²SCAN+rVV10": -0.04, "rev-vdW-DF2": -0.09, "r²SCAN+rVV10 with spin–orbit coupling": -0.04}, "below_the_conduction_band_eV": {"HSE06": 2.1, "screened hybrid": 2.74, "r²SCAN+rVV10": 1.99, "rev-vdW-DF2": 1.58, "r²SCAN+rVV10 with spin–orbit coupling": 2.0}}], "agreement_of_the_methods": "HSE06, r²SCAN+rVV10 and rev-vdW-DF2 agree on the sign of the formation energy from the elements, and span 0.32 eV, or 19% of the largest. HSE06, screened hybrid, r²SCAN+rVV10 and rev-vdW-DF2 agree on its charge at mid-gap. From the vacuum, the 4 functionals' (+2/+1) levels span 0.46 eV, or 18% of HSE06's gap. From the vacuum, the 4 functionals' (+1/0) levels span 0.33 eV, or 13% of HSE06's gap. From the vacuum, the 3 functionals' (0/-1) levels span 0.11 eV, or 4% of HSE06's gap. From the vacuum, the 3 functionals' (-1/-2) levels span 0.04 eV, or 2% of HSE06's gap. From the vacuum, the 4 functionals' (+2/0) levels span 0.16 eV, or 6% of HSE06's gap.", "states": [{"charge": 2, "method": "HSE06", "net_spin_μB": 0, "structure": "One S lies 0.79 Å inwards and 1.16 Å sideways from a site of S, with 1 S at 2.05 Å, 1 Sn at 2.49 Å and 1 Cd at 2.59 Å. From it, that site's other neighbours are 1 Sn at 3.64 Å. One Cd lies 1.04 Å along the normal and 0.37 Å sideways from a site of Sn, with 4 S at 2.43, 2.45, 2.59 and 2.72 Å. From it, that site's other neighbours are 1 S at 3.60 Å. A site of S is empty, and around it Sn–Sn is 3.82 Å, against 3.66 Å in the perfect sheet. Of the host's atoms, these have drawn apart: S–Sn from 2.56 to 3.72 Å. The sheet bends by 0.6 Å across the cell.", "Bader_charges_e": ["S -0.47", "Cd +0.94"], "one_electron_levels_in_the_gap_eV": {"HSE06": [], "r²SCAN+rVV10 with spin–orbit coupling": ["0.06 (×2): filled"]}, "charge_correction_eV": 2.43, "nearest_atoms": ["S -0.05 0.24 -0.66", "Cd 0.59 -1.38 1.25", "S 1.71 0.31 -1.72", "S 0.62 -3.09 -0.87", "S 2.79 -2.13 1.96", "S -1.56 -2.24 2.07", "Sn -1.21 2.44 -0.50", "Sn -3.19 -1.18 0.49", "Sn 2.61 2.39 -0.71", "S -2.72 1.14 1.20", "S 4.02 1.20 1.10", "Sn -1.18 -4.24 0.43", "Sn 2.45 -4.21 0.39", "S 0.62 3.48 -1.90", "S 2.44 4.15 1.04", "S -2.94 -3.05 -1.11", "S -4.76 -0.08 -1.32", "S -1.11 4.23 1.17", "S -3.11 3.23 -1.75", "Sn 4.44 -1.13 0.36"], "next_states_found": [{"higher_by_eV": {"HSE06": 1.36}, "net_spin_μB": 0, "structure": "One Cd lies 0.12 Å along the normal and 0.14 Å sideways from a site of Sn, with 5 S at 2.51 (×2), 2.54 (×2) and 2.61 Å. A site of S is empty, and around it Sn–Sn is 4.13 Å, against 3.66 Å in the perfect sheet. The two sites are 2.57 Å apart. The sheet bends by 0.1 Å across the cell."}]}, {"charge": 1, "method": "HSE06", "net_spin_μB": 1, "structure": "One Cd lies 0.19 Å along the normal and 0.14 Å sideways from a site of Sn, with 5 S at 2.55 (×2), 2.58 and 2.60 (×2) Å. A site of S is empty, and around it Sn–Sn is 4.15 Å, against 3.66 Å in the perfect sheet. The two sites are 2.56 Å apart.", "largest_moments_μB": ["S 0.28", "S 0.28", "S 0.13", "S 0.13"], "Bader_charges_e": ["Cd +0.92"], "one_electron_levels_in_the_gap_eV": {"HSE06": ["0.84: down, empty, 89% on S, 7% on Cd"], "r²SCAN+rVV10 with spin–orbit coupling": ["0.06 (×2): filled", "0.45: empty"]}, "charge_correction_eV": 0.6, "nearest_atoms": ["Cd 0.00 -1.12 -0.31", "S 1.81 -2.03 1.32", "S -1.81 -2.03 1.32", "S 1.86 0.13 -1.53", "S -1.86 0.12 -1.53", "S 0.00 -3.32 -1.67", "Sn 2.07 2.29 -0.36", "Sn -2.07 2.29 -0.36", "Sn 1.80 -4.18 -0.15", "Sn -1.80 -4.18 -0.15", "S -1.82 4.18 1.29", "S 1.82 4.18 1.29", "S 3.61 1.18 1.32", "S -3.61 1.18 1.32", "S 0.00 3.18 -1.53", "Sn 3.67 -1.00 -0.07", "Sn -3.67 -1.00 -0.08"], "next_states_found": [{"higher_by_eV": {"HSE06": 0.6}, "net_spin_μB": 1, "structure": "One S lies 0.30 Å inwards and 1.04 Å sideways from a site of S, with 1 S at 2.04 Å, 1 Sn at 2.52 Å and 1 Cd at 2.55 Å. From it, that site's other neighbours are 1 Sn at 3.68 Å. One Cd lies 0.64 Å along the normal and 0.29 Å sideways from a site of Sn, with 4 S at 2.46, 2.49, 2.55 and 2.66 Å. From it, that site's other neighbours are 1 S at 3.41 Å. A site of S is empty, and around it Sn–Sn is 3.59 Å, against 3.66 Å in the perfect sheet. Of the host's atoms, these have drawn apart: S–Sn from 2.56 to 3.92 Å. The sheet bends by 0.4 Å across the cell."}]}, {"charge": 0, "method": "HSE06", "net_spin_μB": 0, "structure": "One Cd lies 0.11 Å along the normal and 0.16 Å sideways from a site of Sn, with 5 S at 2.57 and 2.63 (×4) Å. A site of S is empty, and around it Sn–Sn is 4.16 Å, against 3.66 Å in the perfect sheet. The two sites are 2.57 Å apart. The sheet bends by 0.2 Å across the cell.", "Bader_charges_e": ["Cd +0.95"], "one_electron_levels_in_the_gap_eV": {"HSE06": ["0.12: filled, 89% on S, 6% on Sn, 5% on Cd", "0.42: filled, 90% on S, 6% on Cd"], "r²SCAN+rVV10 with spin–orbit coupling": ["0.19 (×2): filled", "0.50 (×2): filled"]}, "nearest_atoms": ["Cd 0.00 -1.14 -0.19", "S 0.00 -3.31 -1.56", "S 1.90 -2.03 1.42", "S -1.90 -2.03 1.42", "S -1.87 0.14 -1.53", "S 1.87 0.14 -1.53", "Sn -2.08 2.28 -0.41", "Sn 2.08 2.28 -0.41", "Sn 1.81 -4.12 -0.01", "Sn -1.81 -4.12 -0.01", "S -1.82 4.18 1.24", "S 1.82 4.18 1.24", "S 3.62 1.22 1.32", "S -3.62 1.22 1.32", "Sn 3.64 -0.99 -0.04", "Sn -3.64 -0.99 -0.04", "S 0.00 3.20 -1.58"]}, {"charge": -1, "method": "HSE06", "net_spin_μB": 1, "structure": "One Cd lies 0.30 Å along the normal and 0.15 Å sideways from a site of Sn, with 5 S at 2.58 (×2), 2.64, 2.68 and 2.71 Å. A site of S is empty, and around it Sn–Sn is 3.96 Å, against 3.66 Å in the perfect sheet. The two sites are 2.57 Å apart. The sheet bends by 0.2 Å across the cell.", "largest_moments_μB": ["Sn 0.33", "S 0.18", "S 0.14", "S 0.13", "S 0.10"], "Bader_charges_e": ["Cd +0.95"], "one_electron_levels_in_the_gap_eV": {"HSE06": ["0.16: up, filled, 90% on S, 6% on Sn, 5% on Cd", "0.53: up, filled, 90% on S, 6% on Cd", "1.51: up, filled, 63% on S, 36% on Sn", "0.20: down, filled, 90% on S, 6% on Sn", "0.54: down, filled, 90% on S, 6% on Cd"], "r²SCAN+rVV10 with spin–orbit coupling": ["0.24 (×2): filled", "0.62 (×2): filled", "1.39: filled"]}, "charge_correction_eV": 0.59, "nearest_atoms": ["Cd -0.03 -1.13 -0.43", "S 1.86 -2.00 1.26", "S -1.84 -2.07 1.35", "S 0.01 -3.38 -1.67", "S -1.97 0.09 -1.60", "Sn -1.86 2.12 -0.08", "S 1.91 0.16 -1.67", "Sn 2.07 2.31 -0.53", "Sn -1.79 -4.13 -0.07", "Sn 1.82 -4.12 -0.11", "S 1.88 4.17 1.23", "S 3.60 1.21 1.21", "Sn 3.63 -0.98 -0.16", "Sn -3.61 -1.01 -0.04", "S -1.76 4.36 1.43", "S -3.70 1.08 1.48", "S 0.06 3.29 -1.63"]}, {"charge": -2, "method": "HSE06", "net_spin_μB": 0, "structure": "One Cd lies 0.41 Å along the normal and 0.16 Å sideways from a site of Sn, with 5 S at 2.53, 2.58, 2.65, 2.71 and 2.77 Å. A site of S is empty, and around it Sn–Sn is 3.79 Å, against 3.66 Å in the perfect sheet. The two sites are 2.56 Å apart. The sheet bends by 0.3 Å across the cell.", "Bader_charges_e": ["Cd +0.95"], "one_electron_levels_in_the_gap_eV": {"HSE06": ["0.16: filled, 91% on S, 6% on Sn", "0.19: filled, 92% on S, 8% on Sn", "0.30: filled, 91% on S, 7% on Sn", "0.67: filled, 90% on S, 6% on Cd", "1.32: filled, 66% on S, 33% on Sn"], "r²SCAN+rVV10 with spin–orbit coupling": ["0.01 (×2): filled", "0.18 (×2): filled", "0.21 (×2): filled", "0.36 (×2): filled", "0.76 (×2): filled", "1.27 (×2): filled"]}, "charge_correction_eV": 2.38, "nearest_atoms": ["Cd -0.05 -1.12 -0.53", "Sn -1.63 1.95 0.28", "S 1.85 -1.99 1.20", "S -2.02 0.07 -1.58", "S -1.81 -2.11 1.36", "S 0.01 -3.41 -1.71", "S 1.92 0.18 -1.74", "Sn 2.03 2.34 -0.58", "Sn -1.79 -4.14 -0.08", "S 3.59 1.21 1.16", "Sn 1.82 -4.12 -0.14", "Sn 3.62 -0.97 -0.22", "Sn -3.59 -1.01 -0.01", "S 1.92 4.18 1.25", "S -3.77 0.95 1.63", "S 0.10 3.37 -1.66", "S -1.69 4.54 1.61"]}], "lowest_neutral_shapes_of_the_search": [{"method": "r²SCAN+rVV10, roughly, in the small cell", "above_the_lowest_eV": 0.0, "net_spin_μB": 0, "structure": "One Cd lies 0.05 Å along the normal and 0.16 Å sideways from a site of Sn, with 5 S at 2.60 (×2), 2.63 (×2) and 2.65 Å. A site of S is empty, and around it Sn–Sn is 4.10 Å, against 3.66 Å in the perfect sheet. The two sites are 2.57 Å apart."}, {"method": "r²SCAN+rVV10, roughly, in the small cell", "above_the_lowest_eV": 1.29, "net_spin_μB": 0, "structure": "One S lies 0.52 Å beyond the sheet's outer plane of atoms, with 1 S at 2.02 Å and 1 Sn at 2.55 Å. One Cd lies 0.11 Å along the normal and 0.08 Å sideways from a site of Sn, with 4 S at 2.56, 2.58, 2.60 and 2.67 Å and 1 Sn at 3.18 Å. A site of S is empty, and around it Sn–Sn is 3.54 Å, against 3.66 Å in the perfect sheet. A site of S is empty, and around it Sn–Sn is 3.82 Å, against 3.66 Å in the perfect sheet. Of the host's atoms, these have drawn apart: S–Sn from 2.57 to 3.60 Å."}, {"method": "r²SCAN+rVV10, roughly, in the small cell", "above_the_lowest_eV": 1.74, "net_spin_μB": 0, "structure": "One Cd lies 0.34 Å along the normal and 0.19 Å sideways from a site of Sn, with 5 S at 2.58, 2.60, 2.63, 2.78 and 2.81 Å and 1 Sn at 3.32 Å. A site of S is empty, and around it Sn–Sn is 3.64 Å, against 3.66 Å in the perfect sheet. The two sites are 2.57 Å apart. Of the host's atoms, these have drawn together: S–S from 3.66 to 2.10 Å. Of the host's atoms, these have drawn apart: S–Sn from 2.57 to 3.58 Å and S–Sn from 2.57 to 3.68 Å."}], "run_times": ["r²SCAN+rVV10 single point in our DFT code (36 atoms): 12 s on 4 vCPUs (AMD EPYC).", "r²SCAN+rVV10 rough relaxations of the search, up to eight in turn, in our DFT code, 15 runs (35 atoms): 16 to 554 s each on 4 vCPUs (AMD EPYC 9755).", "relaxations with a learned potential, and not DFT (35 atoms): 10 s on one shared H100.", "r²SCAN+rVV10 single point in our DFT code, 7 runs (107 to 108 atoms): 27 to 124 s each on 16 vCPUs (AMD EPYC, AMD EPYC 9755, Intel Xeon 6975P-C).", "r²SCAN+rVV10 relaxation in our DFT code, 9 runs (107 atoms): 107 to 254 s each on 16 vCPUs (AMD EPYC 9755, Intel Xeon 6975P-C).", "HSE06 single point in our DFT code (108 atoms): 14 s on one H100.", "HSE06 relaxation in our DFT code, 13 runs (107 atoms): 13 to 27 s each on one H100.", "HSE06 search for a lower electronic state in our DFT code, 5 runs (107 atoms): 26 to 30 s each on one H100.", "r²SCAN+rVV10 search for a lower electronic state in our DFT code, 5 runs (107 atoms): 136 to 290 s each on 16 vCPUs (AMD EPYC 9755, Intel Xeon 6975P-C).", "screened hybrid single point in our DFT code (108 atoms): 26 s on one H200.", "screened hybrid single point with a search for a lower electronic state in our DFT code, 5 runs (107 atoms): 36 to 76 s each on one H100.", "rev-vdW-DF2 single point in our DFT code (108 atoms): 23 s on 16 vCPUs (AMD EPYC).", "rev-vdW-DF2 relaxation with a search for a lower electronic state in our DFT code, 5 runs (107 atoms): 86 to 348 s each on 16 vCPUs (AMD EPYC 9755, Intel Xeon 6975P-C, Intel Xeon Platinum 8488C).", "r²SCAN+rVV10 spin–orbit single point in our DFT code (108 atoms): 13 s on one H200.", "r²SCAN+rVV10 spin–orbit single point with a search for a lower electronic state in our DFT code, 5 runs (107 atoms): 11 to 32 s each on one H100."]}